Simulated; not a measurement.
{"formula": "TbPtSn", "space_group": "P-62m", "property": "Mössbauer parameters", "of": {"nucleus": "119Sn"}, "method": {"name": "r²SCAN", "program": "our DFT code", "known_error": "In our tests its isomer shifts missed 27 measured ones by 0.12 mm/s on average, and its splittings were typically a quarter off, and too large for tin(II)."}, "notes": ["The parameters are for atoms at rest. Velocities are for the γ ray of 23.87 keV. The splitting has the sign of eQVzz, for the excited level's tabulated quadrupole moment Q of −132 mb (Stone, IAEA, INDC(NDS)-0833, 2021).", "The isomer shift is against CaSnO₃ or SnO₂, from the density at the nucleus by a straight line that is fitted to the measured shifts of 27 sites. How well it ranks similar crystals hasn't been tested. Any hyperfine field from the 4f moments of Tb is left out.", "Spin–orbit coupling is left out, which can move the gradients at and beside Pt and Sn. In our tests it moved some heavy elements' by next to nothing, and Bi's in Bi₂Se₃ by over half.", "The remaining notes are on the crystal's structure and ground state.", "Tb is calculated as trivalent, with its 4f electrons held in the core, so their moment and levels are left out. Its PAW file is pslibrary's, regenerated with an added f projector that was set by agreement with VASP.", "The ground state's values with spin–orbit coupling are our DFT code's without it, plus the changes that VASP finds in r²SCAN, since our DFT code can't add it with our PAW files that hold 4f electrons in the core."], "values": {"sites": {"Sn": {"isomer_shift_mm_per_s": 1.63, "quadrupole_splitting_mm_per_s": -0.65, "Vzz_1e21_V_per_m2": 7.55, "asymmetry": 0.53, "Vzz_axis": "at right angles to c"}}}, "structure": {"cell": {"a": 7.485, "c": 4.023}, "sites": [["Tb", "3f", 0.4062, 0, 0], ["Pt", "1a", 0, 0, 0], ["Pt", "2d", "1/3", "2/3", 0.5], ["Sn", "3g", 0.7421, 0, 0.5]], "relaxed_in": "r²SCAN", "starting_structure": "a calculated one from the Materials Project"}, "ground_state": {"method": "r²SCAN", "program": "our DFT code", "energy_above_hull_meV_per_atom": 0, "magnetic_order_without_4f_moments": "none"}, "notes_on_the_results": {"notes": ["By Löwdin's projections, Sn's valence shell holds 1.35 s and 2.97 p electrons, of which the p orbital along the axis of Vzz holds 0.91 electrons, and the two across it 1.03 each on average. These counts move charge from anions to cations, so they compare only between sites with like neighbours, and to about 0.03 electron. In our tests an imbalance of under 0.2 electron followed the gradient poorly. In a few test crystals an s electron was worth about +3.6 mm/s of shift, and a p electron −0.4."]}, "run_times": {"this_property": ["Our DFT code, r²SCAN single point with electric field gradients (9 atoms, 2,420 k-points): 21 s on 16 vCPUs (AMD EPYC).", "Our DFT code, r²SCAN single point with electric field gradients (9 atoms, 1,296 k-points): 53 s on 4 vCPUs (AMD EPYC).", "Our DFT code, r²SCAN single point (9 atoms, 588 k-points): 34 s on 4 vCPUs (AMD EPYC).", "Together these used 11 vCPU-minutes."]}}